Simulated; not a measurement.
{"formula": "Ba2CaTeO6", "space_group": "Fm-3m", "property": "point defect", "of": {"defect": "K on Ba's site"}, "method": {"name": "r²SCAN supercell at one k-point, searched from several starting structures in PBEsol, relaxed in VASP, given its energies by single points in our DFT code, corrected for its size, and set against HSE06's band edges", "program": "VASP 6.6.1 for the supercells' structures, with our DFT code for their energies, our DFT code for the band edges and the permittivity, and pydefect 0.10.1 for the correction", "known_error": "Twenty-four acceptors' levels were 0.26 eV from measured ones on average, and mostly too deep, and localised holes were up to 0.8 eV too deep; formation energies were 0.5 eV off for Schottky and Frenkel pairs, nearly all in halides, and a like calculation of neutral oxygen vacancies was 0.8 eV off. All those tests but the oxygen vacancies' had VASP's energies for the supercells, and not our DFT code's. The cells weren't relaxed again in our DFT code, which would usually change the energies only slightly. A capture's relaxation and emission peak are more sensitive to that."}, "notes": ["Charges from +1 to −1 were calculated, in a supercell of 60 atoms whose images lie 10.3 Å apart. There, at one mean-value k-point, away from Γ, VASP relaxed nine defect structures with PBEsol, and then, with r²SCAN, the best at each charge that the defect held. A relaxation stops, often at its first step in the second functional, once it is predicted to gain under 4 meV more in the first or 8 meV in the second, and that gain is counted. One that runs out of steps may have up to 50 meV left. The size correction (after Kumagai and Oba) uses a static permittivity of 17.1.", "The remaining notes are on the crystal's structure and ground state.", "The gap in r²SCAN is typically 20 to 30% too narrow, by our tests."], "caution": "Some of these results are doubtful; see the notes after them.", "structure": {"cell": {"a": 8.409}, "sites": [["Ba", "8c", 0.25, 0.25, 0.25], ["Ca", "4a", 0, 0, 0], ["Te", "4b", 0.5, 0.5, 0.5], ["O", "24e", 0.2705, 0, 0]], "relaxed_in": "r²SCAN", "starting_structure": "a calculated one from the Materials Project"}, "values": {"host_band_gap_eV": 5.22, "stable_charges": [0, -1], "further_charges_may_be_stable": true, "transition_levels": [{"charges": "0/-1", "above_valence_band_eV": 0.84, "below_conduction_band_eV": 4.38, "kind": "hole localised at the defect"}], "formation_energy_with_fermi_level_at_valence_band_top_eV": {"+1": 1.42, "0": 1.02, "-1": 1.86}, "formation_energy_with_fermi_level_in_mid_gap_eV": -0.75, "growth_for_these_energies": {"favours_the_defect": "most", "chemical_potentials_from_elements_at_0_K_eV": {"K": -1.99, "Ba": -5.75}, "in_equilibrium_with": ["O₂ gas at 1000 K and 1 bar", "solid Ca₃TeO₆ from the Materials Project", "solid K₂TeO₄ from our own calculations", "solid K₄TeO₅ from OQMD"]}, "unpaired_electrons": {"0": 1, "-1": 0}, "capture_of_a_carrier": {"charge_before": 0, "captures": "electron", "zero_phonon_line_eV": 4.38, "relaxation_energy_eV": 1.3, "mean_phonon_energy_meV": 54, "huang_rhys_factor": 24.0, "classical_barrier_to_nonradiative_capture_eV": 1.82, "emission_peak_if_radiative_eV": 3.08, "emission_width_at_300_K_eV": 0.71}}, "ground_state": {"method": "r²SCAN", "program": "our DFT code", "energy_above_hull_meV_per_atom": 0, "magnetic_order": "none"}, "notes_on_the_results": {"notes": ["Aligned by the mean electrostatic potential, HSE06's valence-band top lies 0.81 eV below r²SCAN's, and its conduction-band bottom 0.29 eV above r²SCAN's, whose gap is 4.13 eV with the supercell's settings. These values leave out spin–orbit coupling, which hardly changes the ground state's gap. Unless it is said below, a deep level stays put while those edges move, so its depth changes by that edge's shift.", "The formation energies and levels are from single points in our DFT code with r²SCAN, at the same k-point, on the structures that VASP relaxed: the perfect cell's and the defect's at charges of +1 and −1, and also as the trapped hole distorts it. The elements' energies are our DFT code's too, as the chemical potentials are. The structures, the spins, the orbitals that decide which states count and the relaxation that follows a capture are VASP's. So are r²SCAN's own gap and band edges above, and the energy by which the perfect crystal traps a carrier, which therefore compares only roughly with the energies here.", "At the level (0/−1) the hole is localised on a pair of O that were 2.70 Å apart. Its energy is taken from the orbital that it empties, in the distorted cell with that orbital filled, since r²SCAN would spread it out, and moves with the valence-band top from r²SCAN to HSE06. It isn't known whether the defect can turn positive, since no starting structure put a second hole into the first one's distortion.", "At a charge of −1, it has 12 O at 3.03 to 3.06 Å, 4 Ca at 3.59 Å and 4 Te at 3.66 Å, where Ba had 12 O at 2.98 Å, 4 Ca at 3.64 Å and 4 Te at 3.64 Å. At a charge of 0 the defect has the localised hole. It is shared by two O, which close from 2.70 to 2.36 Å and hold 47% and 41% of its orbital.", "At a charge of +1 it or the atoms near it can rearrange, but the best such structure that was found misses being stable by 0.40 eV where it comes nearest: it has 12 O at 2.73 to 3.29 Å, where Ba had 12 O at 2.98 Å, and 2 O atoms have moved 0.7 Å towards the defect's site, and two O have formed a bond of 1.54 Å.", "At a charge of 0 the defect can capture an electron from the conduction-band bottom, which frees 4.38 eV. The atoms then move, by 3.1 amu^½ Å in mass-weighted distance, and give 1.30 eV to phonons, so the emission peaks at 3.08 eV. Of that relaxation, 0.42 eV is the correction for the cell's size, mostly for the ions' polarisation beyond it. The motion and its forces are only those within the cell. By the forces that set off that motion, the phonons' mean energy is 54 meV, and so the Huang–Rhys factor is 24. That makes the band 0.63 eV wide at half its height in the cold, and 0.71 eV at 300 K. The two states' parabolas cross 1.8 eV up, which is the classical barrier to capture without light. Any error in HSE06's gap passes into these energies. Stiff modes rule the phonons' mean energy, so the Huang–Rhys factor is a lower bound. The electron is taken from its band's edge, though by this method it first traps itself in this crystal, by 0.78 eV, which would lower the zero-phonon line by as much. In our tests in GaN, this method's emission peaks were 0.15 to 0.9 eV too low.", "By this method a hole also traps itself in the perfect crystal, by 0.47 eV, so no more than the rest of its depth binds it to the defect.", "O₂ is taken as no richer than at 1000 K and 1 bar, and all else is at 0 K. With the Fermi level less than 3.36 eV below the conduction-band bottom its energy is below zero, so it would form until it had pushed the Fermi level back.", "Only the nearest neighbours are listed, so longer bonds may be left out. HSE06 often makes so wide a gap too narrow, by a few tenths of an eV or, in the widest, by over 2 eV, so levels may lie further from one edge or both than is given, and one just inside the true gap may be missed. The edges' error also passes into the formation energies of charged states, and of those with a shallow or localised carrier."]}, "run_times": {"this_property": ["Our DFT code, HSE06 single point with band energies (10 atoms, 4×4×4 k-mesh, bands at 1 k-point): 30 s on 16 vCPUs (AMD EPYC).", "Our DFT code, r²SCAN single point with band energies, 2 runs (10 atoms, 5×5×5 k-mesh): 4 s (bands at 4 k-points) and 11 s (bands at 16 k-points) on 4 vCPUs.", "Our DFT code, r²SCAN DFPT Γ-point phonons, permittivity and Born charges with their ground state (10 atoms, 4×4×4 k-mesh, further k-points of its own for the field's response): 63 s on 4 vCPUs (Intel Xeon Platinum 8488C).", "pydefect, finite-size charge corrections, 16 runs: 2 to 3 s each on 4 vCPUs, summing to 38 s.", "Our DFT code, r²SCAN single point, 4 runs (60 atoms, 1 k-point): from 21 s to 51 s (both of those: charged cell) on 4 vCPUs (Intel Xeon), summing to 2.2 min.", "Its runs, timed or not, include those on the perfect crystal, and any on an element, but not those behind its hull of competing phases."]}}